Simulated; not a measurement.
{"formula": "La8IrSe4S3", "space_group": "R-3m", "property": "Mössbauer parameters", "of": {"nucleus": "193Ir"}, "method": {"name": "r²SCAN+rVV10", "program": "dft", "known_error": "These runs use's own PAW data, which differ from the ground state's."}, "notes": ["Spin–orbit coupling is left out, which can move the gradients at and beside Ir. In our tests it moved some heavy elements' by next to nothing, and Bi's in Bi₂Se₃ by over half."], "structure": {"cell": {"a": 8.461, "c": 20.969}, "sites": [["La", "6c", 0, 0, 0.2546], ["La", "18h", 0.1632, 0.8368, 0.0776], ["Ir", "3a", 0, 0, 0], ["Se", "3b", 0, 0, 0.5], ["Se", "9d", 0.5, 0, 0.5], ["S", "9e", 0.5, 0, 0]], "relaxed_in": "r²SCAN+rVV10", "starting_structure": "a calculated one from the Alexandria database"}, "values": {"sites": {"Ir": {"isomer_shift_mm_per_s": 3.69, "quadrupole_splitting_mm_per_s": 0.67, "Vzz_1e21_V_per_m2": 4.33, "asymmetry": 0, "Vzz_axis": "along c"}}}, "ground_state": {"method": "r²SCAN+rVV10", "program": "dft", "energy_above_hull_meV_per_atom": 0, "magnetic_order": "none"}, "notes_on_the_results": {"notes": ["The parameters are for atoms at rest. Velocities are for the γ ray of 73 keV. The splitting has the sign of eQVzz, for the ground level's tabulated quadrupole moment Q of +751 mb (Stone, IAEA, INDC(NDS)-0833, 2021).", "At Ir, a coarser mesh of k-points changes the quadrupole splitting by 0.05 mm/s.", "By Löwdin's projections in the DFT code, Ir's d orbitals hold 8.07 electrons, and dxy + dx²−y² − (dxz + dyz)/2 − dz² is −0.02, with z along the axis of Vzz. These counts move charge from anions to cations, so they compare only between sites with like neighbours, and to about 0.03 electron. A positive imbalance makes Vzz more positive, but uneven p orbitals, which aren't counted, often outweigh it.", "The isomer shift is against Ir metal, from the density at the nucleus by a straight line that is fitted to the measured shifts of 7 sites. So few sites make the known error itself unsure, and five of them are complex ions, which we calculated in salts of our own choice."]}, "run_times": {"this_property": ["r²SCAN+rVV10 single point with electric field gradients (16 atoms, 432 k-points): 2.2 min on 4 vCPUs (Intel Xeon).", "r²SCAN+rVV10 single point with electric field gradients on a coarser k-mesh as a check (16 atoms, 6×6×6 k-mesh): 49 s on 4 vCPUs (Intel Xeon).", "r²SCAN+rVV10 single point (16 atoms, 8×8×8 k-mesh): 36 s on 16 vCPUs (AMD EPYC).", "Together these used 22 vCPU-minutes."]}}